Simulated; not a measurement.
{"formula": "PbEuI4", "space_group": "C2/m", "property": "band gap", "method": {"name": "HSE06, without phonons or spin–orbit coupling", "program": "our DFT code", "known_error": "In our tests on three rock-salt chalcogenides of divalent europium, HSE06's gap was 1 to 1.5 eV narrower than the measured one, and we have no test on its other compounds."}, "notes": ["The least direct gap is taken within one spin.", "With divalent europium this gap depends on the code: VASP's is usually about 0.3 eV narrower than our DFT code's.", "Spin–orbit coupling, which is left out, may narrow this gap.", "In our tests on 186 insulators with lead, it took 0.3 eV off the gap in the median, and up to 1.4.", "HSE06 with spin–orbit coupling isn't set up here for magnets.", "Coordinates of k are in the reciprocal axes of the conventional cell.", "The remaining notes are on the crystal's structure and ground state.", "r²SCAN can make the volume of a compound of divalent Eu 5% too small.", "r²SCAN puts europium's filled 4f states too high, so the real gap may be much wider than r²SCAN's.", "The ground state's two gaps alone don't show whether spin–orbit coupling has inverted the bands.", "r²SCAN+rVV10 can choose the wrong magnetic order, or give one to a crystal that really has none."], "caution": "The crystal's structure or ground state is in some doubt; see the notes after the results.", "structure": {"cell": {"a": 16.109, "b": 4.602, "c": 8.003, "beta": 119.67}, "sites": [["Pb", "2a", 0, 0, 0], ["Eu", "2d", 0, 0.5, 0.5], ["I", "4i", 0.131, 0, 0.7977], ["I", "4i", 0.368, 0, 0.7011]], "relaxed_in": "r²SCAN+rVV10", "starting_structure": "a calculated one, made by putting other elements into a structure from the Materials Project or the Crystallography Open Database and relaxing it with the learned potential PET-OMat"}, "values": {"band_gap_eV": 2.57, "gap_type": "between opposite spins", "valence_top_at": "Γ", "conduction_bottom_at": "zone-boundary point k = (1, 0, 0)", "least_direct_gap_eV": 2.61, "least_direct_gap_at": "zone-boundary point k = (1, 0, 0)", "band_gap_with_spin_orbit_eV": null}, "ground_state": {"method": "r²SCAN+rVV10", "program": "our DFT code", "energy_above_hull_meV_per_atom": 4, "band_gap_eV": 0.75, "band_gap_with_spin_orbit_eV": 0.11, "magnetic_order": "ferromagnetic", "kind_of_order_is_decided_in_this_method": false}, "notes_on_the_results": {"notes": ["The valence top is in the majority spin, and the conduction bottom in the other.", "The remaining notes are on the crystal's structure and ground state.", "The magnetic order is undecided, since the lowest states are too close to rank with confidence."]}, "run_times": {"this_property": ["Our DFT code, HSE06 single point with band energies (6 atoms, 36 k-points, bands at 6 k-points, spin-polarised): 42 s on 16 vCPUs (Intel Xeon)."]}}